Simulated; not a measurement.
{"stack_from_the_bottom_up": "ZrSi2(001) | about 7.5 F atoms per nm² | ZrSi2(001)", "subject": "The electrical resistance and the adhesion of a join that holds foreign atoms, such as an etch, a precursor or the air leaves, as at the floor of a via in a chip's wiring.", "series": ["Conductors on both sides of about 7.5 F atoms per nm² (what changes is the conductor)", "About 7.5 foreign atoms per nm² between two crystals of ZrSi2(001) (what changes is their element)"], "method": {"structure": "Plane-wave PAW r²SCAN in our DFT code, at 0 K, with a smooth cutoff centred on 570 eV and no spin–orbit coupling. The slab has 132 atoms and 82 Å², with vacuum beyond it and a dipole correction. Its crystals share one plane lattice, at which each bulk was relaxed along the normal. Each lead's outer planes keep that bulk's spacing, and the upper ones move as one block. The rest was relaxed with 10 k-points in the plane and 0.2 eV of Gaussian smearing, without spin.", "search": "The learned potentials PET-MAD-XS and PET-MAD proposed forms, in 2,205 relaxations and short anneals. Those varied each crystal's translation and twin, the foreign atoms' places, those of a compound's unlike atoms, and the number of each lead's atoms at its face (by whole formula units), which come from or go to its bulk. The first, independent searches ended 0.00, 0.09, 0.37 and 0.40 J/m² over PET-MAD's lowest, and others went on from their forms, so a lower one may well exist. r²SCAN relaxed 12 forms, and the lowest that kept both leads' crystals whole is given. The faces, their orientation and the repeat were chosen, and the foreign atoms were kept at the join and from forming a gas's molecules, so their loss wasn't tried.", "resistance": "Landauer transmission at zero bias between two semi-infinite perfect crystals, from plane-wave PAW DFT in our DFT code, in r²SCAN, PBEsol and LAK (the meta-GGA of Lebeda, Aschebrock and Kümmel), all on one structure. The junction's potential comes from a slab of 222 atoms, with about 15 Å or more of each crystal, k-points that span 38 Å or more, a Gaussian smearing of 0.1 eV and no search for lower electronic states. Each crystal's potential comes from a bulk run of its own. The plane waves fade out smoothly around 570 eV in r²SCAN, 510 eV in PBEsol and 570 eV in LAK. The conductance per area, G, is averaged over the electrons' energies at 300 K, with the atoms at rest, and is summed over 74 inequivalent k-points in r²SCAN, on a fixed mesh of 12×12. With G₁ and G₂ the perfect crystals' ballistic conductances, the specific resistance is 1/G − (1/G₁ + 1/G₂)/2, a formula that takes the arriving electrons' directions to be randomised. 1 fΩ m² is 10⁻¹⁵ Ω m².", "adhesion": "The work of separation is the least that was found for a cut at the join, with the foreign atoms free to take any place on either face, so a fast crack may need more. The leads' atoms only relax after each such move, though that can rebuild a face. None comes from or goes to the bulk on parting, so the faces keep any vacancies of the join. The potentials relaxed 689 partings, and r²SCAN their best 6. Those came from two independent searches, whose works differed by 0.09 J/m² (7.9%). They tried other places for the foreign atoms only in cuts that ran among them or within about a plane of the nearest, though then from any depth, and only relaxed the other cuts. Each half keeps the stack's plane lattice, and was shaken and relaxed by r²SCAN, with no other search for reconstructions. The energies are single points with 22 k-points and 0.15 eV of smearing, extrapolated to none, each with a search for lower electronic states, which tries other magnetic orders in r²SCAN only. PBEsol and RPBE use r²SCAN's structures, scaled evenly to their own mean volume of the two leads."}, "checks_and_errors": {"resistance": "This method missed its lab check. On sharp joins of 27 pairs of elemental metals, the main method differed from the resistances measured in cold, mostly sputtered multilayers by a factor of 1.8 on average, with 16 too high, and several off by over threefold. A magnet counted by a quarter of the sum of its two spins' resistances. Without the 4 pairs that mix most in those samples the mean factor was 1.6. Where two pairs' measurements differ by over 75%, it ordered them rightly 83% of the time. Through a layer of h-BN it was many orders of magnitude under the one measurement, whose transferred sheet may not have been in clean contact. We found no usable measurement for a conducting liner, a residue or a compound's join. As a second code, SIESTA with TBtrans repeated 88 of our smaller junctions in PBEsol, on the same structures and by the same formula. Of those, 53 had a liner or residue, and 81 were drawn at random. It gave no result on 2 more. It hadn't finished 2 more. Our DFT code's whole resistance differed from SIESTA's by a median 1.9%, and by at most 17%.", "adhesion": "Works of adhesion missed our lab check, on 12 similar pairs, nearly all with Cu. Clean cells at 0 K differed from the measurements, most of which were made hot, by 99% of their size on average (10 too high).", "our_tests_of_these_stacks": "In 12 stacks, longer leads with refined k-points moved the resistance by under 4%, but by 9% through graphene. In eight, denser k-points moved the work by under 1%. The structure is far less sure. Nearly tied forms have differed twofold in resistance. In ten such joins a repeat of 1.6 to 2 times the area, with nearly the same amount, changed the resistance by a median 11% and by up to 33%. It changed the work by a median 11% and by up to 43%, except that the weakest join's doubled. Those changes include any misses of the searches. In 12 drawn at random, a search of twice the effort from another seed ended over 0.01 J/m² lower twice and higher twice, by up to 0.09 J/m² (about 4% of a typical work). ", "limits": "A join with foreign atoms is in the lowest form that was found with the conductors' faces free to rearrange, and not as a process would leave it. Leads of one conductor are aligned or twinned, so their clean join has no ordinary grain boundary and little or no resistance, whereas two conductors' has its own. The repeat is too small for wide islands. Semilocal functionals can make an oxide or a halide conduct too well."}, "layers_in_r²SCAN": {"lower ZrSi2": {"crystal": "C49", "surface_cells": 3, "principal_strains_in_the_plane_percent": [0.0, 0.0], "strain_along_the_normal_percent": 0.0}, "F": {"atoms": {"F": 6}, "atoms_per_nm2": 7.3, "range_of_their_heights_A": 0.98}, "upper ZrSi2": {"crystal": "C49", "surface_cells": 3, "principal_strains_in_the_plane_percent": [0.0, 0.0], "strain_along_the_normal_percent": 0.0, "least_angle_between_its_closest_rows_and_those_of_the_crystal_below_deg": 0}, "the_conductor's_atoms_at_the_join_beyond_two_perfect_faces": 0}, "resistance": {"by_method": {"r²SCAN": {"specific_resistance_fOhm_m2": 9.99, "conductance_per_fOhm_m2": 0.07882, "perfect_crystal's_ballistic_conductance_per_fOhm_m2": 0.371, "percent_of_channels_reflected": 78.8, "change_in_the_resistance_on_every_other_k_point_percent": 4.3}, "PBEsol": {"specific_resistance_fOhm_m2": 8.62, "conductance_per_fOhm_m2": 0.08893, "perfect_crystal's_ballistic_conductance_per_fOhm_m2": 0.381, "percent_of_channels_reflected": 76.7, "change_in_the_resistance_on_every_other_k_point_percent": 4.7}, "LAK": {"specific_resistance_fOhm_m2": 11.0, "conductance_per_fOhm_m2": 0.07301, "perfect_crystal's_ballistic_conductance_per_fOhm_m2": 0.372, "percent_of_channels_reflected": 80.4, "change_in_the_resistance_on_every_other_k_point_percent": 5.1}}, "range_across_methods_as_percent_of_their_mean": 24.2, "what_it_adds_to_a_via_of_10_by_10_nm_in_r²SCAN_ohm": 99.9}, "adhesion": {"the weakest cut": {"work_of_separation_J_m2": {"r²SCAN": 1.1, "PBEsol": 1.1, "RPBE": 0.56}, "F_atoms_on_each_half": {"lower": 3, "upper": 3}, "outer_layers_of_each_relaxed_half_ending_at_its_face": {"lower": "6 Si + 3 Zr / 3 Si + 2 F + 2 Zr (over 0.8 Å) / 1 F", "upper": "6 Si + 3 Zr / 3 Si / 2 F + 1 Zr / 1 F"}, "work_functions_of_the_parted_faces_in_r²SCAN_eV": {"lower half": 4.42, "upper half": 4.52}}}, "the_last_work_in_two_codes_by_r²SCAN_on_the_relaxation's_k_points_J_m2": {"VASP": 1.11, "our DFT code": 1.1}, "other_low_forms": [{"r²SCAN_energy_over_the_given_form_J_m2": 0.085, "r²SCAN_specific_resistance_fOhm_m2": 5.81, "doubts": ["Some of these results are doubtful; see the notes after them."], "notes_on_the_results": {"doubts": ["In r²SCAN: a crystal's potential in the slab strays from its bulk's by over 0.15 eV somewhere, so the slab may be too short."]}}, {"r²SCAN_energy_over_the_given_form_J_m2": 0.106, "r²SCAN_specific_resistance_fOhm_m2": 12.6, "doubts": ["Some of these results are doubtful; see the notes after them."], "notes_on_the_results": {"doubts": ["In r²SCAN: a crystal's potential in the slab strays from its bulk's by over 0.15 eV somewhere, so the slab may be too short."]}}], "with_copper_for_comparison": {"Cu(111) | about 7.5 F atoms per nm² | Cu(111)": {"specific_resistance_fOhm_m2": {"r²SCAN": 1.11, "PBEsol": 1.05, "LAK": 1.14}, "work_of_separation_J_m2": {"r²SCAN": 1.47, "PBEsol": 1.47, "RPBE": 0.62}, "notes": ["On parting, 1 Cu of the leads moved by over 1 Å (up to 2.7), and the work includes whatever that rebuilding gains."]}}, "bonds_and_charges_in_r²SCAN": {"F": {"its_atoms": {"F": {"atoms": 6, "mean_bader_charge_e": -0.81}}, "their_neighbours": {"F-F": {"shortest_A": 2.55}, "F-Si": {"shortest_A": 3.06}, "F-Zr": {"shortest_A": 2.13, "within_2.42_A": {"for_each_atom": 2.5, "mean_A": 2.21}}}, "the_leads'_atoms_that_it_touches_beyond_that_range": {"Zr": {"atoms": 9, "mean_bader_charge_e": 1.72}}}, "the leads' deeper relaxed planes": {"lower ZrSi2": {"Si": {"atoms": 18, "mean_bader_charge_e": -0.76}, "Zr": {"atoms": 6, "mean_bader_charge_e": 1.45}}, "upper ZrSi2": {"Zr": {"atoms": 9, "mean_bader_charge_e": 1.45}, "Si": {"atoms": 18, "mean_bader_charge_e": -0.74}}}, "net_bader_charge_e_per_nm2": {"F": -5.9}}, "notes": ["From the bottom up, the repeat's layers of atoms around the F are 6 Si + 3 Zr / 6 Si + 3 Zr / 3 F + 3 Si + 3 Zr / 3 F / 3 Si / 6 Si + 3 Zr / 6 Si + 3 Zr, with 1.9, 1.8, 1.2, 0.9, 1.1 and 1.8 Å between their mean heights. The plane there that the fewest bonds between the leads' atoms cross has 11% as many as in the lower crystal, counting a bond as fading from 2.8 to 3.13 Å.", "On parting, 1 Zr of the leads moved by over 1 Å (up to 1.2), and the work includes whatever that rebuilding gains.", "In r²SCAN, PBEsol and LAK: a crystal's potential in the slab strays from its bulk's by over 0.15 eV somewhere, so the slab may be too short."], "structure": {"about": "The relaxed slab. Its first 27 atoms and its next 27 are perfect crystal, which the lower and the upper lead continue.", "cell_A": [[9.2654, 0.0, 0.0], [2.6603, 8.8753, 0.0], [0.0, 0.0, 40.0]], "atoms_A": [["Si", 10.204, 7.594, 10.166], ["Si", 3.141, 4.636, 10.166], ["Si", 5.342, 1.677, 10.166], ["Si", 8.811, 1.96, 10.166], ["Si", 4.408, 7.877, 10.166], ["Si", 6.609, 4.919, 10.166], ["Zr", 7.388, 7.797, 10.166], ["Zr", 9.59, 4.838, 10.166], ["Zr", 2.526, 1.88, 10.166], ["Si", 6.449, 0.202, 8.333], ["Si", 2.045, 6.119, 8.333], ["Si", 4.247, 3.161, 8.333], ["Si", 7.842, 5.836, 8.333], ["Si", 10.044, 2.878, 8.333], ["Si", 5.64, 8.795, 8.333], ["Zr", 0.0, 0.0, 8.333], ["Zr", 4.862, 5.917, 8.333], ["Zr", 7.064, 2.958, 8.333], ["Si", 10.204, 7.594, 6.5], ["Si", 3.141, 4.636, 6.5], ["Si", 5.342, 1.677, 6.5], ["Si", 8.811, 1.96, 6.5], ["Si", 4.408, 7.877, 6.5], ["Si", 6.609, 4.919, 6.5], ["Zr", 7.388, 7.797, 6.5], ["Zr", 9.59, 4.838, 6.5], ["Zr", 2.526, 1.88, 6.5], ["Zr", 7.735, 5.757, 28.116], ["Zr", 9.937, 2.798, 28.116], ["Zr", 5.533, 8.715, 28.116], ["Si", 3.651, 2.718, 28.116], ["Si", 8.513, 8.635, 28.116], ["Si", 10.715, 5.676, 28.116], ["Si", 4.919, 5.959, 28.116], ["Si", 7.12, 3.001, 28.116], ["Si", 0.057, 0.042, 28.116], ["Zr", 3.197, 4.678, 29.949], ["Zr", 5.399, 1.72, 29.949], ["Zr", 10.261, 7.637, 29.949], ["Si", 7.281, 7.717, 29.949], ["Si", 9.482, 4.759, 29.949], ["Si", 2.419, 1.8, 29.949], ["Si", 6.014, 4.476, 29.949], ["Si", 8.215, 1.517, 29.949], ["Si", 3.812, 7.434, 29.949], ["Zr", 7.735, 5.757, 31.782], ["Zr", 9.937, 2.798, 31.782], ["Zr", 5.533, 8.715, 31.782], ["Si", 3.651, 2.718, 31.782], ["Si", 8.513, 8.635, 31.782], ["Si", 10.715, 5.676, 31.782], ["Si", 4.919, 5.959, 31.782], ["Si", 7.12, 3.001, 31.782], ["Si", 0.057, 0.042, 31.782], ["Si", 5.704, 1.947, 19.638], ["Si", 5.113, 1.507, 17.386], ["Si", 10.648, 5.627, 20.496], ["Si", 9.975, 7.424, 17.386], ["Si", 2.911, 4.465, 17.386], ["Si", 3.502, 4.906, 19.638], ["Zr", 7.148, 7.619, 17.478], ["Zr", 9.35, 4.661, 17.478], ["Zr", 2.286, 1.702, 17.478], ["Si", 6.413, 0.176, 15.807], ["Si", 2.01, 6.093, 15.807], ["Si", 4.211, 3.135, 15.807], ["Si", 7.769, 5.783, 15.635], ["Si", 9.97, 2.825, 15.635], ["Si", 5.567, 8.742, 15.635], ["Zr", 11.902, 8.859, 15.706], ["Zr", 4.839, 5.901, 15.706], ["Zr", 7.04, 2.942, 15.706], ["Si", 10.199, 7.589, 13.844], ["Si", 3.135, 4.631, 13.844], ["Si", 5.337, 1.673, 13.844], ["Si", 8.788, 1.943, 13.847], ["Si", 4.384, 7.86, 13.847], ["Si", 6.586, 4.902, 13.847], ["Zr", 7.369, 7.783, 13.844], ["Zr", 9.571, 4.825, 13.844], ["Zr", 2.507, 1.866, 13.844], ["Si", 6.439, 0.195, 12.022], ["Si", 2.036, 6.112, 12.022], ["Si", 4.238, 3.154, 12.022], ["Si", 7.824, 5.824, 11.998], ["Si", 10.025, 2.865, 11.998], ["Si", 5.622, 8.782, 11.998], ["Zr", -0.001, 0.0, 12.033], ["Zr", 4.861, 5.917, 12.033], ["Zr", 7.063, 2.959, 12.033], ["Zr", 7.814, 5.816, 20.834], ["Zr", 10.016, 2.858, 20.835], ["Zr", 5.612, 8.774, 20.834], ["Si", 3.584, 2.668, 20.496], ["Si", 8.446, 8.585, 20.496], ["Si", 5.066, 6.069, 20.916], ["Si", 10.566, 7.864, 19.638], ["Si", 7.268, 3.11, 20.916], ["Si", 0.204, 0.152, 20.916], ["Zr", 3.21, 4.688, 22.57], ["Zr", 5.412, 1.729, 22.57], ["Zr", 10.274, 7.646, 22.57], ["Si", 7.354, 7.771, 22.576], ["Si", 9.556, 4.813, 22.576], ["Si", 2.492, 1.854, 22.576], ["Si", 6.048, 4.501, 22.563], ["Si", 8.25, 1.543, 22.563], ["Si", 3.847, 7.46, 22.563], ["Zr", 7.757, 5.773, 24.444], ["Zr", 9.959, 2.814, 24.444], ["Zr", 5.556, 8.731, 24.444], ["Si", 3.67, 2.731, 24.429], ["Si", 8.532, 8.648, 24.429], ["Si", 10.733, 5.689, 24.429], ["Si", 4.927, 5.967, 24.476], ["Si", 7.129, 3.009, 24.476], ["Si", 0.065, 0.05, 24.476], ["Zr", 3.192, 4.673, 26.249], ["Zr", 5.394, 1.715, 26.249], ["Zr", 10.256, 7.632, 26.249], ["Si", 7.292, 7.724, 26.277], ["Si", 9.494, 4.765, 26.277], ["Si", 2.43, 1.807, 26.277], ["Si", 6.019, 4.481, 26.274], ["Si", 8.221, 1.523, 26.274], ["Si", 3.817, 7.44, 26.274], ["F", 7.621, 3.376, 17.713], ["F", 5.501, 8.692, 18.692], ["F", 7.703, 5.734, 18.692], ["F", 0.557, 0.417, 17.713], ["F", 5.419, 6.334, 17.713], ["F", 9.904, 2.775, 18.692]]}, "run_times": ["r²SCAN relaxation of a bulk crystal, in our DFT code (6 atoms): 71 s on 16 vCPUs (Intel Xeon).", "r²SCAN relaxation of the bulk crystals on their common plane lattice, in our DFT code (6 atoms): 73 s on 16 vCPUs (Intel Xeon).", "search for the stack's forms with the learned potentials PET-MAD-XS and PET-MAD, 7 runs (132 to 135 atoms): 1,510 to 4,542 s each on 16 vCPUs (AMD EPYC, Intel Xeon).", "r²SCAN relaxation of the stack, in our DFT code, 12 runs (129 to 138 atoms): 259 to 2,178 s each on 16 vCPUs (AMD EPYC, Intel Xeon).", "r²SCAN single point of a strained bulk crystal, in our DFT code (6 atoms): 248 s on 16 vCPUs (Intel Xeon).", "r²SCAN single point, in our DFT code, 3 runs (132 atoms): 58 s each on one H100.", "search for the weakest cut with the learned potentials PET-MAD-XS and PET-MAD, 2 runs (132 atoms): 277 to 294 s each on 16 vCPUs (AMD EPYC).", "r²SCAN relaxation of one of the parted halves, in our DFT code, 12 runs (61 to 71 atoms): 106 to 690 s each on 16 vCPUs (AMD EPYC, Intel Xeon).", "r²SCAN single point, in our DFT code, 2 runs (62 to 70 atoms): 937 to 1,514 s each on 16 vCPUs (AMD EPYC, Intel Xeon Platinum 8259CL).", "PBEsol relaxation of a bulk crystal, in our DFT code (6 atoms): 81 s on 16 vCPUs (Intel Xeon).", "PBEsol single point, in our DFT code, 2 runs (62 to 70 atoms): 360 to 675 s each on 16 vCPUs (AMD EPYC, Intel Xeon Platinum 8259CL).", "RPBE relaxation of a bulk crystal, in our DFT code (6 atoms): 65 s on 16 vCPUs (Intel Xeon).", "RPBE single point, in our DFT code, 2 runs (62 to 70 atoms): 389 to 648 s each on 16 vCPUs (AMD EPYC, Intel Xeon).", "PBEsol single point, in our DFT code (132 atoms): 33 s on one H100.", "RPBE single point, in our DFT code (132 atoms): 31 s on one H100.", "r²SCAN transmission in our DFT code, 3 runs (222 atoms): 130 to 320 s each on one H100.", "PBEsol transmission in our DFT code (222 atoms): 176 s on one H100.", "LAK transmission in our DFT code (222 atoms): 206 s on one H100."]}